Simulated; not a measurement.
{"material": "amorphous SiO₂/largely crystalline HfO₂ with an oxide layer of 50% Be and 50% Sn", "family": "dipole layers between amorphous silica and largely crystalline hafnia", "design": {"dopant": "Sn", "codopant": "Be", "share": 50}, "added_cations_1e14_per_cm2": {"Be": 3.63, "Sn": 3.63}, "method": "Learned potentials made this structure. NEP89 quenched the two films, and PET-MAD relaxed them, and then, with every mass set to 25 u, melted the middle of the stack at 5000 K, held it at 3200 K for 4.5 ps, cooled it to 1400 K in 9 ps and then to 100 K, and relaxed it. r²SCAN at 500 eV (PAW, Γ point, dipole correction) then relaxed it for up to 12 steps, towards 0.12 eV/Å. Atoms tagged 0 stayed where the potentials put them, and those tagged 2 moved as one body. The undoped stacks' and crystalline oxides' values were calculated beforehand in the DFT code, with the same PAW files. A threshold shift is the vacuum step of a blank, which is the same stack with a layer of HfO₂, less this stack's.", "check_against_measurements": "This method missed its check: for six elements, differences between mean shifts were 0.32 V off, where 0.25 was allowed and predicting no change gives 0.44. That supports a large change's direction, and not its size. The other quantities are unchecked. No measured shift was compared for Be. No measured shift was compared for Sn.", "limits": "There is no silicon channel, gate metal or fixed charge, and the layer was put at the interface by hand. The potentials have no explicit long-range electrostatics. PET-MAD's energies favour large dipoles more than r²SCAN's do, so it probably exaggerates differences between layers. The slab's free faces can set its gap. The melt's height is fixed by an assumed volume for each oxide, which the added thickness mostly repeats.", "note": "This is one small glass. Its step scatters from glass to glass by 0.6 to 1.2 V, depending on the layer, so only the mean of many is a prediction. A state's shares are as the DFT code divides it among the atoms, and another division would give other shares.", "zero_of_the_shifts": "The blank only adds HfO₂ to HfO₂, which should shift nothing, yet its vacuum step lies 0.26 ± 0.05 V from that of the stack with no layer, for an unknown cause. So the zero of these shifts is unsure by about that much, and those from the blank were mostly more negative than the measured ones.", "threshold_shift_of_all_cells_V": {"mean": -0.002, "standard_error": 0.074, "cells": 120, "mean_from_the_stack_with_no_layer": 0.257}, "r2SCAN": {"vacuum_step_hafnia_less_silica_eV": -2.053, "slab_gap_eV": 3.486, "highest_filled_state_shares": {"Si": 0.03, "O": 0.94, "Hf": 0.01, "Sn": 0.0, "Be": 0.02}, "lowest_empty_state_shares": {"Si": 0.03, "O": 0.55, "Hf": 0.08, "Sn": 0.33, "Be": 0.01}, "threshold_shift_V": 0.544, "largest_force_left_eV_per_angstrom": 2.352, "dopants": {"Be": {"effective_coordination_number": 3.49, "oxygen_bond_angstrom": 1.619, "share_of_its_oxygens_on_Si": 0.29, "share_of_its_oxygens_on_Hf": 0.79}, "Sn": {"effective_coordination_number": 5.12, "oxygen_bond_angstrom": 2.036, "share_of_its_oxygens_on_Si": 0.37, "share_of_its_oxygens_on_Hf": 0.63}}, "Si_O_Si_bridges": 42, "oxygens_on_one_Si": 12, "O_O_bonds": 0}, "structure_from_the_learned_potentials": {"cell_angstrom": [10.5, 10.5, 29.0], "elements": "Si O O O O O O Si O Si O O Si O Si Si O O O O O O O Si O Si Si Si O Si O O Si O Si O O O Si Si O O O O O O Si Si O O O O O O Si Si O O O O O Si Si O O O O Si O Si O Si O Hf Hf O Hf Hf Hf O O Hf Hf O O Hf Hf O Hf O O O O O O O Hf O Hf Hf O O O Hf O O O O O O Hf O O Hf O O O Hf O O O Hf O O O Hf O Hf O O O O O O O Hf Hf O Hf Hf O O O O O O O Sn Be Sn O O O O O Be Be Be Sn O O Sn O O", "tags": "00010101010100010110011010101001110000010110100111100011001011001011111012222121222122121121212221111221221122111111122222211221112121211221211111111111111111111111", "positions_angstrom": [[4.192, 7.309, 6.534], [10.113, 2.678, 7.21], [5.676, 0.878, 5.412], [9.625, 1.777, 17.831], [7.445, 2.252, 6.918], [4.201, 7.278, 12.822], [2.158, 2.069, 6.689], [5.858, 9.654, 11.567], [2.629, 6.923, 6.307], [9.903, 4.539, 14.152], [1.363, 6.406, 8.635], [2.247, 6.943, 11.026], [7.486, 5.762, 8.869], [6.693, 7.176, 8.756], [5.198, 10.013, 6.231], [8.222, 0.3, 10.043], [8.448, 8.192, 6.668], [0.739, 9.755, 12.585], [7.924, 6.752, 12.236], [10.499, 6.681, 6.267], [5.989, 3.708, 5.544], [2.732, 2.64, 11.19], [0.746, 8.824, 10.063], [3.377, 1.341, 7.485], [0.881, 1.015, 10.509], [1.363, 6.176, 7.007], [0.121, 9.61, 14.082], [5.959, 2.256, 6.295], [4.798, 0.1, 12.374], [1.162, 3.162, 7.371], [6.44, 9.789, 7.253], [7.918, 5.144, 10.306], [0.978, 7.177, 10.062], [9.275, 10.418, 11.184], [8.837, 1.728, 7.515], [5.156, 6.067, 6.175], [8.263, 9.516, 9.071], [6.666, 4.734, 7.915], [5.213, 7.354, 9.372], [9.44, 7.141, 15.453], [4.788, 8.552, 5.628], [4.82, 2.768, 12.737], [4.677, 6.19, 10.358], [4.737, 2.256, 7.395], [6.799, 0.259, 10.81], [1.644, 3.34, 8.926], [6.424, 5.077, 6.321], [5.223, 1.341, 13.358], [6.819, 1.399, 13.519], [9.554, 2.996, 14.452], [2.529, 3.008, 13.858], [8.926, 6.031, 8.185], [8.643, 1.626, 9.123], [3.774, 10.405, 6.901], [3.319, 3.342, 12.502], [8.924, 5.791, 11.473], [4.245, 7.67, 8.132], [7.83, 5.786, 5.82], [5.303, 8.657, 10.416], [1.404, 4.589, 6.684], [10.17, 8.05, 14.303], [0.349, 10.078, 11.051], [8.938, 6.659, 6.675], [8.978, 0.225, 6.903], [9.638, 4.775, 12.541], [2.813, 1.052, 8.982], [10.141, 6.537, 10.698], [1.976, 2.047, 9.93], [0.862, 4.98, 14.747], [3.621, 6.374, 11.635], [3.384, 4.911, 12.249], [8.029, 9.513, 7.461], [4.419, 1.035, 14.81], [9.57, 1.52, 23.161], [4.322, 9.354, 22.06], [0.823, 7.915, 23.584], [6.071, 1.519, 23.161], [0.813, 2.988, 18.307], [9.57, 6.77, 23.16], [4.252, 9.897, 19.797], [2.572, 8.237, 21.767], [7.82, 9.357, 22.063], [2.571, 6.766, 23.157], [4.327, 4.454, 19.818], [0.818, 5.474, 23.527], [0.821, 4.103, 22.058], [9.55, 5.629, 19.476], [7.816, 5.476, 23.533], [2.404, 0.347, 19.49], [0.83, 9.515, 19.938], [7.822, 2.669, 23.587], [5.654, 6.618, 17.283], [6.071, 2.989, 21.772], [2.866, 2.142, 18.758], [7.822, 7.918, 23.588], [4.32, 7.915, 23.586], [7.82, 4.106, 22.061], [0.687, 6.868, 19.415], [5.741, 5.216, 15.898], [6.176, 0.189, 19.461], [7.846, 9.537, 20.037], [2.571, 2.987, 21.766], [4.319, 2.666, 23.586], [0.686, 8.401, 18.029], [7.816, 0.227, 23.536], [9.559, 0.267, 21.576], [7.803, 4.393, 19.914], [2.636, 7.623, 17.931], [0.823, 2.665, 23.585], [2.566, 0.262, 21.575], [2.602, 5.96, 19.335], [6.723, 0.111, 15.812], [4.467, 6.989, 19.483], [6.156, 5.856, 19.356], [4.422, 3.573, 16.21], [2.449, 4.647, 17.748], [10.386, 7.108, 16.762], [0.822, 9.353, 22.059], [9.57, 8.241, 21.772], [6.066, 0.266, 21.576], [0.818, 0.224, 23.528], [4.321, 4.104, 22.059], [2.568, 5.512, 21.574], [9.594, 4.276, 18.014], [4.156, 10.444, 17.021], [6.071, 6.767, 23.16], [6.065, 5.516, 21.574], [4.547, 8.315, 17.638], [8.958, 5.656, 14.951], [7.935, 6.937, 19.132], [4.321, 0.224, 23.531], [7.394, 2.888, 16.211], [6.072, 8.24, 21.772], [1.623, 10.263, 17.68], [9.559, 5.516, 21.575], [7.89, 2.976, 18.173], [9.549, 0.376, 19.411], [9.571, 2.991, 21.772], [2.571, 1.517, 23.158], [6.642, 8.826, 14.931], [4.321, 5.473, 23.53], [4.792, 8.346, 15.52], [0.714, 1.584, 19.767], [0.87, 4.368, 19.905], [6.365, 9.089, 18.198], [6.237, 4.394, 17.901], [1.737, 2.45, 16.402], [2.521, 4.199, 15.471], [4.478, 7.017, 14.324], [8.201, 1.617, 14.904], [6.533, 8.775, 12.855], [6.165, 6.55, 14.329], [3.91, 5.752, 15.183], [9.324, 9.251, 18.163], [1.414, 9.878, 15.04], [7.917, 8.555, 18.729], [6.684, 7.102, 12.914], [5.254, 0.524, 16.041], [4.382, 3.264, 18.192], [7.85, 1.496, 19.598], [8.056, 7.899, 15.842], [2.523, 0.637, 15.994], [5.763, 1.841, 18.373], [9.318, 0.022, 14.471]]}, "structure_after_r2SCAN": {"cell_angstrom": [10.5, 10.5, 29.0], "elements": "Si O O O O O O Si O Si O O Si O Si Si O O O O O O O Si O Si Si Si O Si O O Si O Si O O O Si Si O O O O O O Si Si O O O O O O Si Si O O O O O Si Si O O O O Si O Si O Si O Hf Hf O Hf Hf Hf O O Hf Hf O O Hf Hf O Hf O O O O O O O Hf O Hf Hf O O O Hf O O O O O O Hf O O Hf O O O Hf O O O Hf O O O Hf O Hf O O O O O O O Hf Hf O Hf Hf O O O O O O O Sn Be Sn O O O O O Be Be Be Sn O O Sn O O", "tags": "00010101010100010110011010101001110000010110100111100011001011001011111012222121222122121121212221111221221122111111122222211221112121211221211111111111111111111111", "positions_angstrom": [[4.192, 7.309, 6.534], [10.113, 2.678, 7.21], [5.676, 0.878, 5.412], [9.547, 1.985, 17.244], [7.445, 2.252, 6.918], [4.22, 7.479, 12.682], [2.158, 2.069, 6.689], [5.814, 9.755, 11.446], [2.629, 6.923, 6.307], [9.984, 4.678, 14.045], [1.363, 6.406, 8.635], [2.318, 7.135, 10.932], [7.486, 5.762, 8.869], [6.693, 7.176, 8.756], [5.198, 10.013, 6.231], [8.187, 0.325, 10.008], [8.448, 8.192, 6.668], [0.522, 9.44, 12.503], [8.197, 7.031, 12.148], [10.499, 6.681, 6.267], [5.989, 3.708, 5.544], [2.826, 2.705, 11.097], [0.645, 8.85, 9.949], [3.377, 1.341, 7.485], [0.946, 0.98, 10.606], [1.363, 6.176, 7.007], [0.148, 9.794, 14.044], [5.959, 2.256, 6.295], [4.797, 0.236, 12.288], [1.162, 3.162, 7.371], [6.44, 9.789, 7.253], [7.891, 5.23, 10.343], [1.011, 7.232, 10.004], [9.234, 10.502, 11.162], [8.837, 1.728, 7.515], [5.156, 6.067, 6.175], [8.263, 9.516, 9.071], [6.666, 4.734, 7.915], [5.213, 7.354, 9.372], [9.462, 7.28, 15.507], [4.788, 8.552, 5.628], [4.957, 2.945, 12.558], [4.718, 6.185, 10.353], [4.737, 2.256, 7.395], [6.726, 0.358, 10.667], [1.644, 3.34, 8.926], [6.424, 5.077, 6.321], [5.33, 1.504, 13.19], [6.939, 1.411, 13.329], [9.701, 3.127, 14.446], [2.667, 3.108, 13.738], [8.926, 6.031, 8.185], [8.643, 1.626, 9.123], [3.774, 10.405, 6.901], [3.417, 3.462, 12.357], [8.983, 5.863, 11.413], [4.245, 7.67, 8.132], [7.83, 5.786, 5.82], [5.265, 8.709, 10.349], [1.404, 4.589, 6.684], [10.528, 8.373, 14.865], [0.281, 10.038, 11.023], [8.938, 6.659, 6.675], [8.978, 0.225, 6.903], [9.572, 4.758, 12.468], [2.813, 1.052, 8.982], [10.278, 6.449, 10.661], [1.984, 2.044, 9.928], [0.961, 5.189, 14.499], [3.64, 6.503, 11.578], [3.338, 5.044, 12.2], [8.029, 9.513, 7.461], [4.616, 1.298, 14.699], [9.611, 1.878, 22.68], [4.363, 9.711, 21.579], [0.864, 8.272, 23.104], [6.112, 1.876, 22.681], [0.839, 3.276, 17.848], [9.611, 7.127, 22.679], [4.299, 10.191, 19.423], [2.613, 8.594, 21.287], [7.861, 9.714, 21.582], [2.612, 7.124, 22.676], [4.348, 4.744, 19.416], [0.859, 5.831, 23.046], [0.862, 4.46, 21.578], [9.658, 6.006, 18.909], [7.857, 5.834, 23.053], [2.478, 0.598, 18.996], [0.866, 9.823, 19.449], [7.863, 3.026, 23.106], [5.771, 6.77, 16.91], [6.112, 3.346, 21.291], [2.94, 2.414, 18.438], [7.863, 8.275, 23.107], [4.361, 8.272, 23.105], [7.86, 4.464, 21.581], [0.822, 7.23, 19.136], [5.923, 5.295, 15.544], [6.186, 0.444, 18.979], [7.886, 9.883, 19.55], [2.612, 3.344, 21.286], [4.36, 3.023, 23.105], [0.766, 8.677, 17.669], [7.857, 0.584, 23.055], [9.6, 0.625, 21.096], [7.909, 4.718, 19.439], [2.657, 7.848, 17.416], [0.864, 3.022, 23.104], [2.608, 0.62, 21.094], [2.64, 6.257, 18.92], [6.924, 0.566, 15.813], [4.488, 7.278, 19.046], [6.209, 6.169, 18.934], [4.494, 3.753, 15.86], [2.52, 4.892, 17.348], [10.131, 7.041, 16.962], [0.862, 9.71, 21.578], [9.611, 8.598, 21.291], [6.107, 0.623, 21.095], [0.859, 0.581, 23.048], [4.362, 4.461, 21.578], [2.609, 5.87, 21.094], [9.634, 4.465, 17.591], [4.169, 10.597, 16.745], [6.112, 7.124, 22.68], [6.106, 5.873, 21.093], [4.618, 8.474, 17.152], [9.087, 5.857, 14.809], [7.932, 7.255, 18.784], [4.362, 0.581, 23.05], [7.347, 3.465, 15.736], [6.113, 8.597, 21.292], [1.65, 10.514, 17.189], [9.6, 5.874, 21.094], [7.946, 3.329, 17.768], [9.542, 0.67, 18.89], [9.612, 3.348, 21.291], [2.612, 1.875, 22.678], [6.91, 9.363, 14.707], [4.362, 5.83, 23.049], [5.1, 8.615, 15.143], [0.706, 1.849, 19.222], [0.916, 4.705, 19.41], [6.375, 9.278, 17.804], [6.233, 4.565, 17.639], [1.838, 2.699, 16.114], [2.659, 4.493, 15.199], [4.718, 7.208, 14.092], [8.243, 1.848, 14.789], [6.614, 8.936, 12.685], [6.289, 6.582, 14.02], [4.044, 5.982, 14.937], [9.37, 9.493, 17.718], [1.421, 10.539, 14.482], [7.937, 8.813, 18.308], [6.927, 7.304, 12.81], [5.424, 1.017, 16.129], [4.415, 3.534, 17.832], [7.803, 1.828, 19.104], [8.051, 8.066, 15.616], [2.66, 0.94, 15.578], [5.694, 1.927, 17.641], [9.23, 0.08, 14.375]]}, "run_times": ["melt and quench of 2 cells with the learned potential PET-MAD, 64 runs (164 atoms): 2,167 to 7,486 s each on 4 vCPUs (AMD EPYC, Intel Xeon).", "r²SCAN relaxation, 128 runs (164 atoms): 135 to 988 s each on 16 vCPUs (AMD EPYC, Intel Xeon).", "HSE06 single point, 4 runs (164 atoms): 730 to 1,393 s each on 16 vCPUs (AMD EPYC, Intel Xeon)."]}